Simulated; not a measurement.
{"formula": "Cs2Hg3Ge2S8", "space_group": "P-1", "property": "lattice thermal conductivity", "of": {"temperature_K": 300}, "method": {"name": "the phonons' Boltzmann equation with three-phonon, four-phonon and isotope scattering, and wave-like tunnelling between branches, on forces from r²SCAN+rVV10", "program": "The DFT code, phono3py 4.13 and FourPhonon 1.3, with our own scripts for the force constants", "known_error": "In our test of r²SCAN near 300 K on 7 crystals with such strongly damped phonons, it was typically a factor of 1.4 from the measured value, and mostly too low."}, "notes": ["The crystal is taken as perfectly ordered, and any mixing of its elements on one kind of site, as in a solid solution, would usually lower the conductivity, and greatly if their masses differ widely.", "The conductivity is a mean over directions, for the perfect lattice as it is at 0 K, whether or not that survives to this temperature.", "The force constants were fitted to the forces in 142 randomly displaced supercells, with Born charges found by perturbation theory with r²SCAN.", "The strongest bonds set the cubic forces' share, which says little of a loosely held atom.", "The carriers' medians are weighted by the heat that each mode carries, and that of the free path needn't be the product of the other two. These medians follow whichever modes still carry the heat, so more scattering can raise them.", "Branches are counted from the lowest at each wavevector.", "The phonons' mesh has 567 wavevectors, and a listed mode's share of the heat is that of all its equivalent wavevectors together. The modes nearest Γ also stand for the longer waves that the mesh misses, so their shares, and those of the lowest frequencies, depend on the mesh. The four-phonon rates are sampled at random, so the lifetime and share of a mode that is scattered mostly that way can be far off.", "Tunnelling between branches is in the conductivity, and is left out of the shares of the heat and of the medians.", "An element's sites are numbered in the order in which the structure lists them.", "Wavevectors q are in the reciprocal axes of the conventional cell.", "The values leave out spin–orbit coupling.", "The remaining notes are on the crystal's structure and ground state.", "The gap in r²SCAN+rVV10 is typically 20 to 30% too narrow, by our tests."], "caution": "Some of these results are doubtful; see the notes after them.", "structure": {"cell": {"a": 6.601, "b": 7.812, "c": 9.03, "alpha": 107.9, "beta": 91.8, "gamma": 108.33}, "sites": [["Cs", "2i", 0.3938, 0.5414, 0.7546], ["Hg", "1a", 0, 0, 0], ["Hg", "2i", 0.1929, 0.9265, 0.6171], ["Ge", "2i", 0.2335, 0.8355, 0.2357], ["S", "2i", -0.0007, 0.7037, 0.0122], ["S", "2i", 0.1663, 0.647, 0.3815], ["S", "2i", 0.2159, 0.1187, 0.3722], ["S", "2i", 0.4487, 0.1372, 0.8488]], "relaxed_in": "r²SCAN+rVV10", "starting_structure": "a calculated one from the Materials Cloud three-dimensional crystals database, as copied in the data set Massive Atomic Diversity"}, "values": {"conductivity_W_per_m_K": 0.44, "conductivity_by_axis_W_per_m_K": {"a": 0.53, "b": 0.42, "c": 0.39}, "principal_conductivities_W_per_m_K": [0.35, 0.41, 0.56], "isotopically_pure_conductivity_W_per_m_K": 0.44, "conductivity_in_100_nm_grains_W_per_m_K": 0.38, "conductivity_by_axis_within_one_100_nm_grain_W_per_m_K": {"a": 0.46, "b": 0.37, "c": 0.34}, "frequency_below_which_heat_is_carried_in_100_nm_grains_cm-1": {"50%": 22, "90%": 100}, "percent_of_heat_by_the_lowest_three_branches_in_100_nm_grains": 66, "lattice_thermal_diffusivity_mm2_per_s": 0.32, "isochoric_heat_capacity_MJ_per_m3_K": 1.37, "heat_carriers": {"median_free_path_nm": 12, "median_speed_km_per_s": 1.3, "median_lifetime_ps": 9.0, "percent_of_heat_capacity_that_carries_half_the_heat": 0.54}, "frequency_below_which_heat_is_carried_cm-1": {"50%": 19, "90%": 64}, "percent_of_heat_by_frequency_cm-1": {"0 to 20": 52, "20 to 40": 28, "40 to 60": 9, "60 to 80": 1, "80 to 100": 1, "100 to 120": 2, "120 to 140": 0, "140 to 160": 0, "160 to 180": 1, "over 180": 5}, "percent_of_heat_by_branch": {"1": 24, "2": 26, "3": 22, "4": 3, "5": 3, "6": 2, "7 to 45": 20}, "modes_that_carry_the_most_heat": [{"branch": 3, "at": "q = (1/9, 0, 0)", "equivalent_wavevectors": 2, "frequency_cm-1": 18, "speed_km_per_s": 2.8, "lifetime_ps": 20, "percent_of_heat": 3.3}, {"branch": 1, "at": "q = (0, 1/9, −1/7)", "equivalent_wavevectors": 2, "frequency_cm-1": 7, "speed_km_per_s": 1.7, "lifetime_ps": 43, "percent_of_heat": 2.5}, {"branch": 3, "at": "q = (0, 0, 1/7)", "equivalent_wavevectors": 2, "frequency_cm-1": 14, "speed_km_per_s": 2.6, "lifetime_ps": 17, "percent_of_heat": 2.3}, {"branch": 3, "at": "q = (0, 1/9, 0)", "equivalent_wavevectors": 2, "frequency_cm-1": 12, "speed_km_per_s": 2.1, "lifetime_ps": 29, "percent_of_heat": 2.2}, {"branch": 2, "at": "q = (1/9, 0, 0)", "equivalent_wavevectors": 2, "frequency_cm-1": 9, "speed_km_per_s": 1.7, "lifetime_ps": 34, "percent_of_heat": 2.2}, {"branch": 2, "at": "q = (0, 1/9, −1/7)", "equivalent_wavevectors": 2, "frequency_cm-1": 8, "speed_km_per_s": 1.7, "lifetime_ps": 35, "percent_of_heat": 2.0}, {"branch": 3, "at": "q = (1/9, −1/9, 0)", "equivalent_wavevectors": 2, "frequency_cm-1": 18, "speed_km_per_s": 2.6, "lifetime_ps": 14, "percent_of_heat": 1.8}, {"branch": 2, "at": "q = (0, 0, 1/7)", "equivalent_wavevectors": 2, "frequency_cm-1": 8, "speed_km_per_s": 1.5, "lifetime_ps": 36, "percent_of_heat": 1.6}], "heat_capacity_weighted_anharmonic_linewidth_percent_of_frequency": 5.4, "cubic_forces_at_classical_thermal_displacements_percent_of_harmonic": 20, "four_phonon_percent_of_heat_carrying_phonons_scattering": 23, "tunnelling_percent_of_conductivity": 27}, "ground_state": {"method": "r²SCAN+rVV10", "program": "dft", "energy_above_hull_meV_per_atom": 0, "magnetic_order": "none"}, "notes_on_the_results": {"notes": ["The direction of the lowest principal value lies 44° from b.", "The conductivity would be 26% higher without four-phonon scattering, and unchanged in the relaxation-time approximation.", "Our own correction for the longest sound waves, which phono3py's mesh samples poorly, gives 12% of the conductivity.", "The grains' walls are taken to scatter every phonon. The conductivity in grains includes 0.12 W/(m K) of tunnelling, which was calculated again with the walls' scattering added to the modes' widths. The values by axis within one grain include tunnelling.", "Tunnelling isn't calculated again for the mean values without four-phonon scattering and with one isotope of each element, but is held at 0.12 W/(m K).", "By the fitted force constants, the lowest optical mode at Γ is 29 cm⁻¹, with 77% of its kinetic energy on Hg (77% on Hg2); and the lowest mode of the waves that double the cell, at q = (0, 1/2, 1/2), is 15 cm⁻¹, with 44% of its kinetic energy on Hg (44% on Hg2), 22% on Cs, 21% on S and 13% on Ge. Under 40 cm⁻¹ the fit can be off by tens of cm⁻¹, and can hide a weak instability. A mode can be low because its atoms are heavy, so these shares needn't show which atom is held most loosely.", "At 300 K its phonons are strongly damped. Heat then also shifts their frequencies, which is left out, and can change the value by a third or more.", "A separate calculation of its harmonic spectrum, by frozen waves, found no imaginary mode at its own wavevectors."]}, "run_times": {"this_property": ["Drawing of randomly displaced supercells: 2 s on 4 vCPUs (AMD EPYC).", "r²SCAN+rVV10 single point, 146 runs: from 7 s (45 atoms, 4 k-points) to 30 s (75 atoms, 6 k-points) on 16 vCPUs, summing to 35 min.", "r²SCAN DFPT permittivity and Born charges with their ground state (15 atoms, 48 k-points, further k-points of its own for the field's response): 60 s on 16 vCPUs (AMD EPYC).", "phono3py and FourPhonon, phonon Boltzmann transport with three-phonon scattering and randomly sampled four-phonon processes, after a fit of force constants to given forces (15 atoms, 567 three-phonon q-points): 11 min on 16 vCPUs (AMD EPYC).", "Together these used 13 vCPU-hours."]}}